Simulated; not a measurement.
{"formula": "SrZn3Sb3", "space_group": "R-3", "property": "band gap", "method": {"name": "HSE06, without phonons or spin–orbit coupling, but for the values that name the coupling", "program": "dft", "known_error": "In our tests HSE06 closed several narrow gaps, of up to 0.3 eV, and an optical one of 0.75 eV. A zero can also be false where the real crystal has a lower symmetry."}, "structure": {"cell": {"a": 7.494, "c": 23.733}, "sites": [["Sr", "6c", 0, 0, 0.1661], ["Zn", "18f", 0.0011, 0.3463, 0.6297], ["Sb", "18f", 0.0013, 0.3202, 0.411]], "relaxed_in": "r²SCAN+rVV10", "starting_structure": "a calculated one from the Alexandria database"}, "values": {"band_gap_eV": 0.0, "band_gap_with_spin_orbit_eV": 0.0}, "ground_state": {"method": "r²SCAN+rVV10", "program": "dft", "energy_above_hull_meV_per_atom": 71, "band_gap_eV": 0.0, "band_gap_with_spin_orbit_eV": 0.0, "magnetic_order": "none"}, "notes_on_the_results": {"notes": ["When HSE06 is made self-consistent with spin–orbit coupling, there is still no gap."]}, "run_times": {"this_property": ["HSE06 single point with band energies (14 atoms, 50 k-points, bands at 3 k-points): 83 s on 16 vCPUs (Intel Xeon).", "r²SCAN+SOC single point with band energies (14 atoms, 81 k-points, with a search for the band edges over many further k-points): 36 s on 16 vCPUs (Intel Xeon).", "HSE06+SOC single point with band energies (14 atoms, 50 k-points, bands at 1 k-point): 7.2 min on 16 vCPUs (Intel Xeon).", "r²SCAN single point (14 atoms, 25 k-points): 15 s on 4 vCPUs (Intel Xeon).", "r²SCAN single point (14 atoms, 245 k-points): 10 s on 16 vCPUs (AMD EPYC).", "r²SCAN single point with band energies (14 atoms, 128 k-points, bands at 112 k-points): 40 s on 16 vCPUs (Intel Xeon).", "Together these used 2.7 vCPU-hours."]}}